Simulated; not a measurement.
{"formula": "NaTlReBr6", "space_group": "P-31c", "property": "band gap", "method": {"name": "HSE06, without phonons or spin–orbit coupling", "program": "dft", "known_error": "In our one test on a magnet of a 4d or 5d metal HSE06's gap was about 2 eV wider than the measured one, and in 44 magnetic insulators of 3d metals it missed by 0.7 eV on average."}, "notes": ["Whether the gap is direct is judged in the zone of the magnetic cell, which is twice as large as the crystal's primitive cell and folds its bands.", "Spin–orbit coupling, which is left out, may change this gap.", "The remaining notes are on the crystal's structure and ground state.", "The magnetic orders were compared without spin–orbit coupling, which is strong on Re, and can change which is lowest.", "r²SCAN+rVV10 can choose the wrong magnetic order, or give one to a crystal that really has none."], "caution": "The crystal's structure or ground state is in some doubt; see the notes after the results.", "values": {"band_gap_eV": 2.45, "gap_type": "direct", "least_direct_gap_eV": 2.45, "band_gap_with_spin_orbit_eV": null}, "structure": {"cell": {"a": 7.202, "c": 13.055}, "sites": [["Na", "2c", "1/3", "2/3", 0.25], ["Tl", "2b", 0, 0, 0], ["Re", "2d", "2/3", "1/3", 0.25], ["Br", "12i", 0.0416, 0.3913, 0.6371]], "relaxed_in": "r²SCAN+rVV10", "starting_structure": "a calculated one from the Alexandria database"}, "ground_state": {"method": "r²SCAN+rVV10", "program": "dft", "energy_above_hull_meV_per_atom": 60, "band_gap_eV": 1.66, "band_gap_with_spin_orbit_eV": 1.44, "magnetic_order": "antiferromagnetic"}, "notes_on_the_results": {"notes": ["HSE06 with spin–orbit coupling isn't set up here for magnets. The change that the coupling makes in r²SCAN+rVV10 would leave a gap of 2.23 eV, but what it does to this partly filled shell there needn't hold in HSE06.", "The remaining notes are on the crystal's structure and ground state.", "The ground state's band edges weren't searched for again with spin–orbit coupling, so its gap with that may be too wide."]}, "run_times": {"this_property": ["HSE06 single point with band energies (36 atoms, 4 k-points, bands at 8 k-points, spin-polarised): 3.1 min on 32 vCPUs (Intel Xeon)."]}}